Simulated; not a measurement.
{"material": "Bi₂Se₃ on MoSi₂N₄", "family": "stacked monolayers of unlike semiconductors", "design": {"first": "MoSi2N4", "second": "Bi2Se3"}, "what": "The band offsets of one monolayer on another. The barrier for an electron is the second sheet's conduction edge less the first's, and for a hole the first's valence edge less the second's. Where a sheet's two faces are of different elements, the one named last faces the other sheet. A polar sheet's free structure may be given either way up. No sheet's stability was tested. Structures are Cartesian, in Å.", "method": "The programs are VASP 6.6.1 (our patched build r9) and our DFT code, both without spin polarisation. Each free sheet is relaxed in r²SCAN+rVV10 in VASP, within its structure type, after a rough relaxation in PBEsol. Its band edges against the vacuum are from HSE06 in VASP, plus a shift by spin–orbit coupling. Its r²SCAN edges, which are given for comparison, are also VASP's, without the coupling. For MoSi₂N₄, the spin–orbit shift is from r²SCAN in VASP. For Bi₂Se₃, the spin–orbit shift is the difference between HSE06's bands with and without the coupling, in our DFT code. That sheet's bands are then interpolated onto a finer k-mesh, with the help of r²SCAN's bands with the coupling, also from our DFT code. A slightly strained common cell gives the spacing, the binding and the dipole that joining makes, which is added to the offsets. The stack is relaxed in r²SCAN+rVV10 in VASP, with no dipole correction. Its binding and dipole are from single points in r²SCAN+rVV10 in our DFT code, with a dipole correction and without spin–orbit coupling. The common cell stands for a twisted or incommensurate stack, on which the spacing and binding depend. The sheets' mixing of states and screening of each other are left out, as are excitons, and an alloy is one ordered cell. The check against measurements used only VASP, with spin–orbit shifts from r²SCAN, so the steps in our DFT code are untested against measurement.", "check_against_measurements": {"summary": "No barrier for electrons was scored against a measurement in this family. Five between dichalcogenides of Mo, W or Pt were missed by 0.07 eV on average (Baranowski 2017, Li 2021, Catanzaro 2023, Zhao 2024, Zhang 2025). The one that was found for another sheet, from MoS₂ into BN, is converted from two measurements for holes that disagree (Xing 2020, Huberich 2026), and the calculation is 1.3 eV under their mean. The barrier for holes failed its check, mostly through doubtful measurements that it missed by up to 2.8 eV, as from WSe₂ into SnS₂ (Zribi 2019). It was 0.4 to 0.5 eV too small into BN from three dichalcogenides (Ulstrup 2019, Sushko 2020, Magorrian 2022), and 0.4 too large from MoSe₂ into PbI₂ (Xiao 2020). From WS₂ into GaS it is 0.97 eV, against 0.58 for stoichiometric GaS and 0.92 for a sulphur-poor film (Lu 2021). The least change below is a guess from those misses. No binding energy was checked.", "properties": {"barrier for electrons": {"bar": "unchecked", "least_change_taken_as_resolved": "0.6 eV"}}, "failed": {"barrier for holes": "an error in a change of 1.12 eV, against a bar of 0.35 and 1.07 for predicting no change, mostly through three doubtful measurements among nine"}}, "caution": "Some of these results are doubtful; see the notes after them.", "first": {"name": "MoSi2N4", "formula": "MoSi2N4", "structure_type": "seven planes, like MoSi₂N₄", "edges_against_the_facing_vacuum_eV": {"r2SCAN": {"valence": -5.444, "conduction": -3.516}, "HSE06": {"valence": -5.892, "conduction": -3.493}, "HSE06_with_spin_orbit_shift": {"valence": -5.893, "conduction": -3.497}}, "edges_in_this_cell's_zone": ["Γ", "K"], "gap_eV": 2.396, "least_direct_gap_eV": 2.538, "vacuum_rise_from_far_to_facing_side_eV": -0.0, "before_relaxing": {"symbols": ["N", "Si", "N", "Mo", "N", "Si", "N"], "cell": [[2.9484, 0.0, 0.0], [-1.4742, 2.553389, 0.0], [0.0, 0.0, 21.283563]], "positions": [[1.4742, 0.85113, 7.0], [0.0, 1.70226, 7.643982], [0.0, 1.70226, 9.463982], [0.0, 0.0, 10.641782], [0.0, 1.70226, 11.819581], [0.0, 1.70226, 13.639581], [1.4742, 0.85113, 14.283563]]}, "relaxed": {"symbols": ["N", "Si", "N", "Mo", "N", "Si", "N"], "cell": [[2.891217, 0.0, 0.0], [-1.445609, 2.503867, 0.0], [0.0, 0.0, 20.957404]], "positions": [[1.445609, 0.834622, 7.0], [0.0, 1.669245, 7.495911], [0.0, 1.669245, 9.231317], [0.0, -0.0, 10.478702], [0.0, 1.669245, 11.726088], [0.0, 1.669245, 13.461494], [1.445609, 0.834622, 13.957404]]}}, "second": {"name": "Bi2Se3", "formula": "Bi2Se3", "structure_type": "five planes, like Bi₂Te₃", "edges_against_the_facing_vacuum_eV": {"r2SCAN": {"valence": -6.202, "conduction": -4.97}, "HSE06": {"valence": -6.421, "conduction": -4.964}, "HSE06_with_spin_orbit_shift": {"valence": -6.317, "conduction": -5.525}}, "edges_in_this_cell's_zone": ["0.41 Å⁻¹ from Γ", "Γ"], "gap_eV": 0.792, "least_direct_gap_eV": 1.094, "vacuum_rise_from_far_to_facing_side_eV": -0.0, "before_relaxing": {"symbols": ["Se", "Bi", "Se", "Bi", "Se"], "cell": [[4.23, 0.0, 0.0], [-2.115, 3.663287, 0.0], [0.0, 0.0, 19.64]], "positions": [[0.0, 0.0, 7.0], [0.0, 2.442192, 8.41], [2.115, 1.221096, 9.82], [0.0, 0.0, 11.23], [0.0, 2.442192, 12.64]]}, "relaxed": {"symbols": ["Se", "Bi", "Se", "Bi", "Se"], "cell": [[4.131116, 0.0, 0.0], [-2.065558, 3.577652, 0.0], [0.0, 0.0, 21.00581]], "positions": [[0.0, 0.0, 7.0], [0.0, 2.385101, 8.558279], [2.065558, 1.192551, 10.502905], [-0.0, 0.0, 12.447531], [0.0, 2.385101, 14.00581]]}}, "alignment": "type II, with electrons in Bi₂Se₃ and holes in MoSi₂N₄, 0.49 eV apart", "barriers_from_first_into_second_eV": {"electron": -1.908, "hole": 0.305}, "stack": {"principal_strains": [[-0.0234, -0.0234], [0.0252, 0.0252]], "spacing_A": 3.38, "rigid_binding_meV_per_A2": 15.26, "rise_of_second_sheet_by_the_dipole_eV": 0.119, "before_relaxing": {"symbols": ["N", "Si", "N", "Mo", "N", "Si", "N", "N", "Si", "N", "Mo", "N", "Si", "N", "N", "Si", "N", "Mo", "N", "Si", "N", "N", "Si", "N", "Mo", "N", "Si", "N", "N", "Si", "N", "Mo", "N", "Si", "N", "N", "Si", "N", "Mo", "N", "Si", "N", "N", "Si", "N", "Mo", "N", "Si", "N", "N", "Si", "N", "Mo", "N", "Si", "N", "N", "Si", "N", "Mo", "N", "Si", "N", "Se", "Bi", "Se", "Bi", "Se", "Se", "Bi", "Se", "Bi", "Se", "Se", "Bi", "Se", "Bi", "Se", "Se", "Bi", "Se", "Bi", "Se"], "cell": [[8.47044, 0.0, 0.0], [-4.235221, 7.335616, 0.0], [0.0, 0.0, 31.095214]], "positions": [[1.411741, 0.815068, 7.0], [0.0, 1.630137, 7.495911], [0.0, 1.630137, 9.231317], [0.0, 0.0, 10.478702], [0.0, 1.630137, 11.726088], [0.0, 1.630137, 13.461494], [1.411741, 0.815068, 13.957404], [0.0, 3.260273, 7.0], [-1.41174, 4.075342, 7.495911], [-1.41174, 4.075342, 9.231317], [-1.41174, 2.445205, 10.478702], [-1.41174, 4.075342, 11.726088], [-1.41174, 4.075342, 13.461494], [0.0, 3.260273, 13.957404], [-1.41174, 5.705478, 7.0], [-2.823481, 6.520548, 7.495911], [-2.823481, 6.520548, 9.231317], [-2.823481, 4.89041, 10.478702], [-2.823481, 6.520548, 11.726088], [-2.823481, 6.520548, 13.461494], [-1.41174, 5.705478, 13.957404], [4.235221, 0.815068, 7.0], [2.82348, 1.630137, 7.495911], [2.82348, 1.630137, 9.231317], [2.82348, 0.0, 10.478702], [2.82348, 1.630137, 11.726088], [2.82348, 1.630137, 13.461494], [4.235221, 0.815068, 13.957404], [2.82348, 3.260273, 7.0], [1.41174, 4.075342, 7.495911], [1.41174, 4.075342, 9.231317], [1.41174, 2.445205, 10.478702], [1.41174, 4.075342, 11.726088], [1.41174, 4.075342, 13.461494], [2.82348, 3.260273, 13.957404], [1.41174, 5.705478, 7.0], [-1e-06, 6.520548, 7.495911], [-1e-06, 6.520548, 9.231317], [-1e-06, 4.89041, 10.478702], [-1e-06, 6.520548, 11.726088], [-1e-06, 6.520548, 13.461494], [1.41174, 5.705478, 13.957404], [7.058701, 0.815068, 7.0], [5.64696, 1.630137, 7.495911], [5.64696, 1.630137, 9.231317], [5.64696, 0.0, 10.478702], [5.64696, 1.630137, 11.726088], [5.64696, 1.630137, 13.461494], [7.058701, 0.815068, 13.957404], [5.64696, 3.260273, 7.0], [4.23522, 4.075342, 7.495911], [4.23522, 4.075342, 9.231317], [4.23522, 2.445205, 10.478702], [4.23522, 4.075342, 11.726088], [4.23522, 4.075342, 13.461494], [5.64696, 3.260273, 13.957404], [4.23522, 5.705478, 7.0], [2.823479, 6.520548, 7.495911], [2.823479, 6.520548, 9.231317], [2.823479, 4.89041, 10.478702], [2.823479, 6.520548, 11.726088], [2.823479, 6.520548, 13.461494], [4.23522, 5.705478, 13.957404], [-1.807611, 3.837808, 24.095214], [0.309999, 2.615205, 22.536935], [6.66283, 1.392602, 20.592309], [-1.807611, 3.837808, 18.647683], [0.309999, 2.615205, 17.089404], [2.427609, 3.837808, 24.095214], [4.545219, 2.615205, 22.536935], [2.42761, 1.392602, 20.592309], [2.427609, 3.837808, 18.647683], [4.545219, 2.615205, 17.089404], [0.31, 0.17, 24.095214], [-1.807611, 6.283013, 22.536935], [4.54522, 5.06041, 20.592309], [0.31, 0.17, 18.647683], [-1.807611, 6.283013, 17.089404], [4.54522, 0.17, 24.095214], [2.427609, 6.283013, 22.536935], [0.309999, 5.06041, 20.592309], [4.54522, 0.17, 18.647683], [2.427609, 6.283013, 17.089404]]}, "relaxed": {"symbols": ["N", "Si", "N", "Mo", "N", "Si", "N", "N", "Si", "N", "Mo", "N", "Si", "N", "N", "Si", "N", "Mo", "N", "Si", "N", "N", "Si", "N", "Mo", "N", "Si", "N", "N", "Si", "N", "Mo", "N", "Si", "N", "N", "Si", "N", "Mo", "N", "Si", "N", "N", "Si", "N", "Mo", "N", "Si", "N", "N", "Si", "N", "Mo", "N", "Si", "N", "N", "Si", "N", "Mo", "N", "Si", "N", "Se", "Bi", "Se", "Bi", "Se", "Se", "Bi", "Se", "Bi", "Se", "Se", "Bi", "Se", "Bi", "Se", "Se", "Bi", "Se", "Bi", "Se"], "cell": [[8.47044, 0.0, 0.0], [-4.235221, 7.335616, 0.0], [0.0, 0.0, 31.27113]], "positions": [[1.411646, 0.815274, 7.000904], [-0.00019, 1.630269, 7.524772], [8e-06, 1.630081, 9.255732], [4.234859, 7.335688, 10.523174], [-0.000409, 1.629518, 11.790902], [-0.000345, 1.630162, 13.522282], [1.411194, 0.814982, 14.048912], [-0.000157, 3.260358, 7.00002], [-1.412028, 4.075438, 7.523924], [-1.412231, 4.075298, 9.254508], [7.058382, 2.444803, 10.522181], [-1.412342, 4.075237, 11.785414], [-1.411944, 4.075485, 13.514331], [-0.000964, 3.262276, 14.035493], [-1.411972, 5.705704, 7.0], [-2.823677, 6.520706, 7.524773], [-2.823743, 6.520958, 9.255722], [5.646229, 4.890719, 10.52217], [-2.824482, 6.520907, 11.790804], [-2.823952, 6.520637, 13.522127], [-1.410827, 5.70411, 14.035175], [4.234907, 0.815352, 7.000601], [2.823341, 1.630314, 7.525209], [2.823493, 1.630395, 9.256297], [2.822976, 0.000409, 10.523057], [2.823057, 1.63016, 11.792446], [2.823222, 1.630223, 13.52423], [4.2352, 0.813892, 14.048003], [2.823331, 3.260261, 7.000616], [1.411624, 4.07541, 7.524327], [1.412063, 4.075207, 9.255229], [1.411604, 2.445007, 10.52307], [1.412261, 4.075505, 11.788091], [1.411735, 4.075505, 13.517885], [2.822256, 3.261182, 14.048086], [1.411547, 5.705644, 7.000556], [-0.000223, 6.520818, 7.524354], [-0.000253, 6.521322, 9.255264], [-2.7e-05, 4.890672, 10.520963], [0.000157, 6.521362, 11.788031], [-0.000107, 6.520809, 13.517807], [1.409663, 5.704596, 14.04104], [7.058403, 0.81521, 7.001095], [5.646605, 1.63031, 7.524977], [5.646239, 1.630272, 9.256009], [5.647119, 0.000316, 10.522968], [5.647124, 1.629842, 11.791726], [5.64703, 1.630354, 13.523327], [7.058686, 0.815791, 14.04972], [5.646576, 3.260328, 7.000319], [4.234971, 4.075327, 7.524989], [4.234758, 4.075022, 9.256015], [4.234976, 2.445311, 10.524207], [4.234833, 4.075996, 11.791704], [4.23523, 4.075634, 13.523304], [5.648987, 3.261683, 14.043293], [4.234992, 5.705525, 7.001087], [2.823252, 6.520669, 7.525123], [2.823307, 6.520704, 9.256035], [2.823596, 4.890796, 10.522966], [2.82374, 6.520967, 11.792335], [2.823347, 6.520703, 13.524699], [4.235628, 5.705469, 14.049635], [-1.802771, 3.838644, 24.27113], [0.310814, 2.616061, 22.758415], [6.659372, 1.395536, 20.84948], [-1.808835, 3.836378, 18.93891], [0.310581, 2.607811, 17.426894], [2.428133, 3.838396, 24.270478], [4.546382, 2.614881, 22.755789], [2.432659, 1.395356, 20.849986], [2.429454, 3.836329, 18.936605], [4.543367, 2.612867, 17.421447], [0.311424, 0.168955, 24.270156], [-1.80554, 6.281601, 22.758363], [4.546617, 5.055665, 20.849263], [0.310103, 0.169611, 18.941284], [-1.814789, 6.286884, 17.427931], [4.547707, 0.167945, 24.270664], [2.427506, 6.281769, 22.75997], [0.309059, 5.059441, 20.846651], [4.545516, 0.17172, 18.936656], [2.43251, 6.285098, 17.42239]]}}, "notes_on_the_results": {"warnings": ["One barrier is too near zero for this method to settle the type of alignment."]}, "run_times": ["HSE06 bands of a free sheet in our DFT code, on 12×12 k-points (5 atoms): 28 s on 16 vCPUs (Intel Xeon).", "HSE06 bands of a free sheet with spin–orbit coupling in our DFT code, on 12×12 k-points (5 atoms): 960 s on 16 vCPUs (Intel Xeon).", "r²SCAN bands of a free sheet with spin–orbit coupling in our DFT code, on 24×24 k-points (5 atoms): 79 s on 16 vCPUs (Intel Xeon).", "single point in r²SCAN+rVV10, in our DFT code, 3 runs (20 to 83 atoms): 23 to 111 s each on 8 vCPUs (AMD EPYC, Intel Xeon)."]}